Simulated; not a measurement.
{"formula": "Ag2ZnInS4", "space_group": "I-4", "property": "plasma frequency and Fermi velocity", "method": {"name": "r²SCAN", "program": "The DFT code and BoltzTraP2 26.3.1", "known_error": "In our tests on 28 metals, its plasma frequencies missed the measured ones by 13% in the median and were mostly too high, most of all in the magnets Fe and FeSn, at 1.7 and 2.6 times the measured."}, "notes": ["BoltzTraP2 interpolated the bands from 168 irreducible k-points. The sums over the Fermi surface are at 300 K, without spin–orbit coupling. The plasma frequency is Drude's, unscreened. All electrons are taken to have one mean free path λ, which isn't calculated. Correlations that make electrons heavier are left out."], "structure": {"cell": {"a": 5.782, "c": 10.878}, "sites": [["Ag", "2a", 0, 0, 0], ["Ag", "2c", 0, 0.5, 0.25], ["Zn", "2b", 0, 0, 0.5], ["In", "2d", 0, 0.5, 0.75], ["S", "8g", 0.2336, 0.2386, 0.6193]], "relaxed_in": "r²SCAN", "starting_structure": "a calculated one from the Alexandria database"}, "values": {"plasma_frequency_eV": 2.17, "rms_fermi_velocity_1e5_m_per_s": 2.34, "resistivity_times_mean_free_path_1e-16_ohm_m2": 27.5, "lowest_plasma_frequency_eV": 2.16, "highest_plasma_frequency_eV": 2.18, "resistivity_times_mean_free_path_along_best_axis_1e-16_ohm_m2": 26.2, "resistivity_times_mean_free_path_along_worst_axis_1e-16_ohm_m2": 30.6}, "ground_state": {"method": "r²SCAN", "program": "dft", "energy_above_hull_meV_per_atom": 73, "magnetic_order": "none"}, "notes_on_the_results": {"notes": ["The plasma frequency is 2.18 eV in the ab plane and 2.16 along c, with a root mean square of 2.17. On their own k-mesh, these sums have 0.75 states per eV and atom at the Fermi level.", "The resistivity times λ is 26.2 × 10⁻¹⁶ Ω m² in the ab plane and 30.6 along c, with a harmonic mean of 27.5."]}, "run_times": {"this_property": ["r²SCAN single point with band energies (8 atoms, 245 k-points, bands at 67 k-points): 34 s on 4 vCPUs (Intel Xeon).", "r²SCAN single point with band energies, 2 runs (8 atoms, 245 k-points): 9 s (bands at 168 k-points) and 17 s (bands at 320 k-points) on 16 vCPUs (AMD EPYC).", "BoltzTraP2, band interpolation and Boltzmann transport, 2 runs (8 atoms, 4 bands): 2 s (67 irreducible k-points) and 2 s (168 irreducible k-points) on 4 vCPUs (AMD EPYC).", "Together these used 9.5 vCPU-minutes."]}}